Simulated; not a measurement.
{"formula": "Zr4Cu3Au", "space_group": "Pmm2", "property": "orbital make-up of the electronic states", "method": {"name": "r²SCAN, with Löwdin's projections of the states", "program": "our DFT code", "known_error": "In our tests on 61 crystals, our DFT code and VASP agreed within 0.05 eV on a centre and 1 point on a share nine times in ten, but another choice of orbitals often changes a share by 10 to 60% of itself, and typically moves a centre by 0.1 eV, or by 0.3 for an early metal's d and 0.7 for a metal's p."}, "notes": ["Our DFT code projects the states on free atoms' orbitals, made orthogonal by Löwdin's method, and our own script averages over energy, so counts and shares are approximate.", "A shell's centre is the mean energy of the middle 80% of its filled states, over all its element's atoms, and its marks are the means around their 10% and 90% points. Its count includes its share of the bonds, so a formally empty shell has one too.", "Energies are from the Fermi level, and states are counted down to −12 eV, or −17 for Zr 4d. A shell may have gaps between its marks, so its centre is a mean and needn't be a level. Weight in a distant band can pull a mark far out, and the centre too.", "Densities of states are of both spins, and are converged to about 5%, except beside narrow peaks and in dips. Those at the Fermi level are averaged over about 0.1 eV, so beside a steep edge they take in its tail.", "The rest of the states lies in shells that aren't named, such as most elements' outer s, or in no orbital, as between the atoms. Most metals' empty p shells aren't projected on, so their neighbours' counts and shares take in part of that weight.", "These states are calculated without spin–orbit coupling, which would split Au 5d."], "caution": "The crystal's structure or ground state is in some doubt; see the notes after the results.", "structure": {"cell": {"a": 3.302, "b": 4.17, "c": 10.564}, "sites": [["Zr", "1a", 0, 0, 0], ["Zr", "1b", 0, 0.5, 0.3213], ["Zr", "1c", 0.5, 0, 0.5142], ["Zr", "1d", 0.5, 0.5, 0.8042], ["Cu", "1a", 0, 0, 0.7305], ["Cu", "1b", 0, 0.5, 0.59], ["Cu", "1c", 0.5, 0, 0.2439], ["Au", "1d", 0.5, 0.5, 0.0923]], "relaxed_in": "r²SCAN", "starting_structure": "a calculated one from the Alexandria database"}, "values": {"filled_shells": {"Zr 4d": {"electrons_per_atom": 3.2, "centre_eV": -1.78, "lower_mark_eV": -4.9, "upper_mark_eV": -0.2}, "Cu 3d": {"electrons_per_atom": 9.6, "centre_eV": -3.47, "lower_mark_eV": -4.2, "upper_mark_eV": -2.8}, "Au 5d": {"electrons_per_atom": 9.5, "centre_eV": -5.7, "lower_mark_eV": -6.3, "upper_mark_eV": -4.0}}, "states_at_the_fermi_level_per_eV_per_atom": 0.91, "mean_states_per_eV_per_atom_in_ranges_from_the_fermi_level": {"−1.5 to 0 eV": 0.84, "−0.3 to 0 eV": 1.15, "0 to 0.3 eV": 0.85, "0 to 1.5 eV": 0.84}, "shares_at_the_fermi_level_percent": {"Zr 4d": 75, "Cu 3d": 7, "Au 5d": 2, "the rest": 17}, "states_at_the_fermi_level_per_eV_per_atom_of_its_element": {"Zr 4d": 1.36, "Cu 3d": 0.17, "Au 5d": 0.12}}, "ground_state": {"method": "r²SCAN", "program": "our DFT code", "energy_above_hull_meV_per_atom": 53, "magnetic_order": "ferromagnetic", "kind_of_order_is_decided_in_this_method": false}, "notes_on_the_results": {"notes": ["Within 1.5 eV of the Fermi level the density of states, per eV and atom and averaged over about 0.1 eV, is highest (1.24) at −0.25 eV. It stays above half of that from −0.68 to +1.38 eV. Within 1.5 eV of the Fermi level it is lowest (0.54) at the lower end of that range.", "The remaining notes are on the crystal's structure and ground state.", "The magnetic order is undecided, since the lowest states are too close to rank with confidence. DFT often gives a metal weak moments that the real one lacks, so this one's may not be real."]}, "run_times": {"this_property": ["Our DFT code, r²SCAN single point with density of states (8 atoms, 396 k-points, 2,240-point k-mesh for the density of states, spin-polarised): 2.5 min on 16 vCPUs (AMD EPYC)."]}}